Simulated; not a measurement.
{"formula": "Ba3Sr3Sb2N2", "space_group": "P6_3/mmc", "property": "point defect", "of": {"defect": "La on Sr's site"}, "method": {"name": "HSE06 supercell at one k-point, with the atoms held where r²SCAN+rVV10 left them after a search in PBEsol, and corrected for its size", "program": "VASP 6.6.1, with our DFT code for the band gap and the permittivities, and pydefect 0.10.1 for the correction"}, "notes": ["Charges from +1 to −1 were calculated, in a supercell of 60 atoms whose images lie 12.6 Å apart. There, at one mean-value k-point, away from Γ, VASP relaxed seven defect structures with PBEsol, and then, with r²SCAN+rVV10, the best at each charge that the defect held. A relaxation stops, often at its first step in the second functional, once it is predicted to gain under 4 meV more in the first or 8 meV in the second, and that gain is counted. One that runs out of steps may have up to 50 meV left. The size correction (after Kumagai and Oba) uses a static permittivity of 28 to 36 by axis.", "Only the nearest neighbours are listed, so longer bonds may be left out.", "The remaining notes are on the crystal's structure and ground state.", "Without spin–orbit coupling, a narrow gap in r²SCAN+rVV10 of a compound of Sb, Te, Hg or Tl can be too wide as well as too narrow."], "caution": "Some of these results are doubtful; see the notes after them.", "structure": {"cell": {"a": 7.428, "c": 12.553}, "sites": [["Ba", "6h", 0.8277, 0.6554, 0.25], ["Sr", "6g", 0.5, 0, 0], ["Sb", "2a", 0, 0, 0], ["Sb", "2c", "1/3", "2/3", 0.25], ["N", "4f", "1/3", "2/3", 0.6147]], "relaxed_in": "r²SCAN+rVV10", "starting_structure": "a calculated one from the Materials Project"}, "values": {"host_band_gap_eV": 1.34, "stable_charges": [1, 0], "transition_levels": [{"charges": "+1/0", "above_valence_band_eV": null, "below_conduction_band_eV": null}]}, "ground_state": {"method": "r²SCAN+rVV10", "program": "our DFT code", "energy_above_hull_meV_per_atom": 12, "magnetic_order": "none"}, "notes_on_the_results": {"notes": ["VASP then ran HSE06 on two of the defect's structures and on the perfect cell, with the atoms held. Those are the states that were stable in r²SCAN or might become so, with any other spin that lay lowest in PBEsol but that neither of the two could hold, and the hybrid hasn't tested any other charge. The valence-band top is the perfect cell's highest level, moved by r²SCAN's step from its k-point to the true top, and the gap of 1.3 eV is HSE06's by our DFT code. These values leave out spin–orbit coupling, which narrows the ground state's gap by 0.06 eV.", "A carrier is widely spread in the hybrid. In so small a cell its exchange with itself and the size correction then make its level too deep, so that isn't settled.", "As the Fermi level rises through the gap, the defect's charge goes from +1 to 0. (+1/0) isn't settled, and came out 1.34 eV above the valence-band top and 0.01 eV below the conduction-band bottom. No negative state was found to be stable in the gap.", "Counting from the valence-band top, the study from r²SCAN+rVV10's energies, in the same gap, has (+1/0) shallow, under 0.01 eV from the conduction-band bottom by a hydrogen-like model.", "At a charge of +1, it has 2 N at 2.38 Å, where Sr had 2 N at 2.58 Å. At a charge of 0, with one unpaired electron, it has 2 N at 2.37 Å, where Sr had 2 N at 2.58 Å.", "At a charge of 0 a carrier has a wide orbital, which in so small a cell gains up to 0.07 eV too much by exchange with itself, so it may be bound that much less.", "Where La has a partly filled d or f shell, its levels are less sure, since its structures and spins come from semilocal functionals, and a hybrid too can misplace such a shell. At a charge of −1 the extra electrons spread widely from each of the search's usual starting structures that settled in PBEsol, whose conduction band lies too low. So two distorted starting structures were relaxed again at a k-point where that band lies 0.37 eV higher. None gave a settled structure with those electrons localised in the gap. A DX centre isn't ruled out."], "on_the_method": {"known_error": "Twenty donors' levels were 0.13 eV from measured ones on average, but the eight deeper than 0.1 eV were 0.3 off and the worst 1.2."}}, "run_times": {"this_property": ["Our DFT code, r²SCAN single point, 2 runs (20 atoms): 14 s (18 k-points) and 14 s (75 k-points) on 4 vCPUs (Intel Xeon 6975P-C).", "Our DFT code, r²SCAN single point with band energies, 2 runs (20 atoms, 75 k-points): 14 s (bands at 3 k-points) and 87 s (bands at 48 k-points) on 4 vCPUs (Intel Xeon).", "Our DFT code, HSE06 single point with band energies (20 atoms, 48 k-points, bands at 2 k-points): 4.2 min on 32 vCPUs (Intel Xeon).", "Our DFT code, r²SCAN single point with band energies (20 atoms, 48 k-points, bands at 4 k-points): 29 s on 4 vCPUs (Intel Xeon).", "Our DFT code, r²SCAN DFPT Γ-point phonons, permittivity and Born charges with their ground state (20 atoms, 75 k-points, further k-points of its own for the field's response): 6.2 min on 16 vCPUs (Intel Xeon).", "pydefect, finite-size charge corrections, 7 runs: 2 to 3 s each on 4 vCPUs, summing to 15 s.", "Its runs, timed or not, include those on the perfect crystal, and the semilocal search for the defect's structures."]}}